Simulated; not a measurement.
{"formula": "MnNi5Ge", "space_group": "P4/mmm", "property": "plasma frequency and Fermi velocity", "method": {"name": "r²SCAN", "program": "The DFT code and BoltzTraP2 26.3.1", "known_error": "In our tests on 28 metals, its plasma frequencies missed the measured ones by 13% in the median and were mostly too high, most of all in the magnets Fe and FeSn, at 1.7 and 2.6 times the measured."}, "notes": ["BoltzTraP2 interpolated the bands from 3800 irreducible k-points. The sums over the Fermi surface are at 300 K, without spin–orbit coupling. The plasma frequency is Drude's, unscreened. All electrons are taken to have one mean free path λ, which isn't calculated. Correlations that make electrons heavier are left out.", "These are the figures of the magnetic order that is given, and can change much with that order.", "The remaining notes are on the crystal's structure and ground state.", "r²SCAN can give a metal moments that are too large, or that the real one lacks, and can choose the wrong order."], "values": {"plasma_frequency_eV": 4.81, "rms_fermi_velocity_1e5_m_per_s": 3.94, "resistivity_times_mean_free_path_1e-16_ohm_m2": 10.5, "lowest_plasma_frequency_eV": 4.68, "highest_plasma_frequency_eV": 5.06, "resistivity_times_mean_free_path_along_best_axis_1e-16_ohm_m2": 9.4, "resistivity_times_mean_free_path_along_worst_axis_1e-16_ohm_m2": 11.1, "spin_polarisation_of_current_percent": 47}, "structure": {"cell": {"a": 3.576, "c": 6.576}, "sites": [["Mn", "1a", 0, 0, 0], ["Ni", "1c", 0.5, 0.5, 0], ["Ni", "4i", 0, 0.5, 0.2685], ["Ge", "1d", 0.5, 0.5, 0.5]], "relaxed_in": "r²SCAN", "starting_structure": "a calculated one from the Alexandria database"}, "ground_state": {"method": "r²SCAN", "program": "dft", "energy_above_hull_meV_per_atom": 115, "magnetic_order": "ferromagnetic"}, "notes_on_the_results": {"notes": ["The plasma frequency is 4.68 eV in the ab plane and 5.06 along c, with a root mean square of 4.81.", "The resistivity times λ is 11.1 × 10⁻¹⁶ Ω m² in the ab plane and 9.40 along c, with a harmonic mean of 10.5.", "The mean plasma frequency is 4.12 eV for the majority spin and 2.48 eV for the minority spin, which add in squares. In these sums the two spins have 0.22 and 0.46 states per eV and atom, with root-mean-square velocities of 5.92 and 2.47 × 10⁵ m/s. With one relaxation time, the current's spin polarisation is 47%, in favour of the majority spin."]}, "run_times": {"this_property": ["r²SCAN single point with band energies, 17 runs (7 atoms, 1,024 k-points, spin-polarised): from 10 s (bands at 543 k-points) to 33 s (bands at 550 k-points) on 16 vCPUs, summing to 6.3 min.", "BoltzTraP2, band interpolation and Boltzmann transport, 4 runs (7 atoms, 14 bands): from 14 s (90 irreducible k-points) to 27 s (1,430 irreducible k-points) on 4 vCPUs (AMD EPYC), summing to 79 s.", "BoltzTraP2, band interpolation and Boltzmann transport (7 atoms, 14 bands, 3,800 irreducible k-points): 2.1 min on 32 vCPUs (AMD EPYC).", "Together these used 2.9 vCPU-hours."]}}